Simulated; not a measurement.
{"formula": "CdZn4Se5", "space_group": "I-4m2", "property": "a calculation that gave no result", "of": {"calculation": "a search for hops corrected by DFT", "settings": {"ion": "Se", "by": "vacancy", "directions": 1}}, "method": {"name": "a search for hops corrected by DFT, for the crystal as relaxed in r²SCAN", "program": "UPET 0.3.1, and the DFT code"}, "notes": ["The remaining notes are on the crystal's structure and ground state.", "The gap in r²SCAN is typically 20 to 30% too narrow, by our tests."], "caution": "The crystal's structure or ground state is in some doubt; see the notes after the results.", "structure": {"cell": {"a": 4.057, "c": 28.986}, "sites": [["Cd", "2a", 0, 0, 0], ["Zn", "4e", 0, 0, 0.2019], ["Zn", "4e", 0, 0, 0.3944], ["Se", "2c", 0, 0.5, 0.25], ["Se", "4f", 0, 0.5, 0.0578], ["Se", "4f", 0, 0.5, 0.6537]], "relaxed_in": "r²SCAN", "starting_structure": "a calculated one from the Materials Project"}, "ground_state": {"method": "r²SCAN", "program": "dft", "energy_above_hull_meV_per_atom": 9, "magnetic_order": "none"}, "notes_on_the_results": {"notes": ["No barrier is given for Se by vacancies, since DFT moves the vacancy's atoms so far from the learned potential's places that it may be another one. The search ran in the learned potential PET-MAD, in a supercell of 90 atoms that repeats every 12.2 Å, with the crystal's lattice held. The vacancy is made by removing Se²⁻, against a uniform background charge. As the potential relaxes it in this supercell, without DFT, the vacancy is lowest at Se2. It is 0.69 eV higher at Se3 and 0.74 eV higher at Se1. In r²SCAN, Se3 is the lowest, and Se2 is 0.03 eV higher. As DFT relaxed Se2, an atom moved 1.4 Å, so its energy may be another form's. Energies are counted from the vacancy's lowest form, and the potential's values, in the same supercell, are in brackets. Those values and all of the potential's other figures below come from structures that the potential relaxed and DFT didn't. The potential's figures are counted from its own lowest form, which it puts 0.69 eV below the one that is lowest in r²SCAN. The vacancy's hop calculated in r²SCAN is one from Se2 to Se2, of 4.06 Å along a, with its saddle at 0.81 eV (1.57). For the lowest vacancy, DFT's energy is that of a structure which the potential relaxed and DFT didn't. The potential's own energies, on structures that it relaxed and DFT didn't, give 1.57 eV in this supercell. Taken as they stand, DFT's give a path along a, or along a like direction in a separate row at 0.81 eV. That figure fails a check, so it may be far off, and doesn't count as a value. In the supercell the potential has 1.57 eV for the saddle that limits its own easiest path, and on the same structures, with no atom moved, a second potential, PET-OMat, has 1.76 eV.", "The remaining notes are on the crystal's structure and ground state.", "Learned potentials relaxed some other structures of this formula and put them higher, and DFT didn't calculate them, so one may still be lower."]}, "run_times": {"this_calculation": ["The learned potential PET-MAD, relaxations and nudged elastic bands for a vacancy's hops, then single points of the smaller cell in PET-OMat (89 atoms, at least 9 paths, minima and saddles relaxed again with 179 atoms): 16 min on 16 vCPUs (AMD EPYC).", "The learned potential PET-MAD, finite-difference Hessian to precondition DFT's steps, 3 runs (89 atoms): 53 to 58 s each on 4 vCPUs (Intel Xeon), summing to 2.8 min.", "r²SCAN single point, 19 runs (89 atoms, 1 k-point, charged cell): 19 to 27 s each on 16 vCPUs (AMD EPYC), summing to 7.5 min.", "Together these used 6.5 vCPU-hours."]}}